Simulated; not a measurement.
{"property": "core-level binding energies and their shifts (XPS)", "surface": "hydroxylated β-Ga₂O₃(010), with 5.8 terminal OH and 5.8 bridging OH per nm²", "species": "What this step leaves on the surface.", "step": "Surface group's replacement, on hydroxylated β-Ga₂O₃(010), with 5.8 terminal OH and 5.8 bridging OH per nm²: H₂O₂ replaces a surface OH with OOH, releasing H₂O", "equation": "OH* + H₂O₂ → OOH* + H₂O", "notation": "A star marks what is bound to the surface.", "molecules": ["H₂O₂, hydrogen peroxide", "H₂O, water"], "structure_from": "r²SCAN+rVV10 in our DFT code relaxed it, after a search with a learned potential. In that functional the step's energy is -0.20 eV, where a negative one is downhill. That doesn't show that the step occurs, and the product may have lower forms.", "series": ["Core levels after a step on several surfaces: H₂O₂ replaces a surface OH with OOH, releasing H₂O, changing the surface", "Core levels after a step on hydroxylated β-Ga₂O₃(010), with 5.8 terminal OH and 5.8 bridging OH per nm²: HY replaces a surface OH with Y, releasing H₂O, changing the molecule HY"], "slab": "The slab was cut from the bulk crystal, with 6 planes, of which the lowest 2 are held. Water was split on it, at places that were sought with the learned potential PET-MAD and ranked in r²SCAN+rVV10. Its back has the same ending, which is held too. Here its cell has 89 O, 48 Ga and 32 H in all, on 1.37 nm², which makes 0.73 of the added species per nm². The clean face is metastable, as a rearranged form of a slab of 168 atoms lies about 0.9 eV lower in r²SCAN+rVV10.", "definition": "A binding energy is the energy that takes one electron out of that atom's core shell, with the other electrons relaxed and the nuclei held, as in the main line of an X-ray photoelectron spectrum (XPS). It counts from the clean face's vacuum level, with the substrate's own lines held where they are on the clean face, as spectra are aligned in practice. A measured spectrum counts from the sample's Fermi level, and so lies several eV lower, so it's the distances between the lines here, the substrate's included, that compare with one. A shift is this line less the other, so that a positive one is a higher binding energy. Its initial-state part is the change in the depth of the shell's Kohn–Sham level without a hole, and its final-state part is the rest, which is negative where the hole is better screened. Satellites, multiplets and vibrations are left out.", "method": "Plane-wave PAW DFT in VASP 6.6.1, in r²SCAN, HSE06 and PBEsol, all on that one structure, with a cutoff of 450 eV, real-space projectors, Gaussian smearing of 0.05 eV, the Γ point, and the Coulomb kernel cut off across the vacuum. The PAW files are O, Ga_d and H. Each energy is the difference of two self-consistent total energies, with and without the hole (ΔSCF). The hole is spherical and has no spin, and the rest of the core is frozen. The runs have no spin. The electron leaves the slab. Our own classical correction turns the thin slab, with a hole in every cell, into a thick solid with one hole. It treats the hole as a charge in a layered dielectric (after Komsa and Pasquarello, Phys. Rev. Lett. 110, 095505, 2013), whose permittivity is the slab's own answer to a field in r²SCAN. With a hole the bands' fillings are held, with few or no empty bands, so VASP's warnings of too few bands and of their order are expected. The energy is minimised until a step gains under 3 meV, or for at most 16 steps (twice, if those still gain over 30), in PBEsol from the ground state's orbitals, and then in each other functional from the last one's. That aims at the state which grows out of the ground state, though where the hole pulls an empty level down, electrons can drift into it. Charges are Bader's, from critic2, and count the hole's own. They're only a rough guide to a shift, since a hole makes its atom's basin swell, and the border between two atoms of one element moves easily. So a species' gain of Bader electrons overstates what the hole draws from the slab, most of all where its atom is bonded to the surface. A bond here is a distance within about 0.4 Å of the sum of two covalent radii.", "scale": "The calculation gives only differences, so each functional is made to match one measured line of each element, which no shift depends on: O 1s at 539.9 eV in H2O gas (as given by Ozaki et al., 2016); Ga 2p3/2 at 1116.4 eV from the Fermi level in gallium (as given by the X-Ray Data Booklet), with HSE06 made to match r²SCAN on GaMe3 gas instead. ", "known_errors": "Our lab check was on OH, water and small molecules on oxides, half of them on TiO₂. r²SCAN missed 14 measured shifts between two lines of one element in one sample by 0.30 eV on average, or 11% of their mean size (HSE06 by 0.31 eV and PBEsol by 0.29 eV), and by 1.1 at most, and had the right sign in 14 of the 14 of 0.2 eV or more. It missed 4 distances between lines of unlike elements by 0.34 eV on average, or 0.16% (HSE06 by 0.26 eV and PBEsol by 0.53 eV), and by 0.5 at most. That met our own marks. It had no case like this one, with such a species on this sort of substrate, so these values' errors may be larger. The scale of Ga is set in a metallic crystal, and carries over to other materials less well. On such scales r²SCAN's binding energies of gases were off from measurements by -0.1 to +0.1 eV for Sn, -1.2 to -0.3 eV for Ti, -1.1 to -0.3 eV for Cr, +0.3 to +0.4 eV for Fe and +0.2 to +0.9 eV for Co (at most 0.3%), and no other element was tested. A distance between such a line and another element's has that error too, and shifts between like compounds should be surer. On the molecules by which we chose the PAW files, r²SCAN's shifts differed on average from those of all-electron PySCF, whose whole core relaxes, by 0.03 eV for O (2%; 8 molecules; 0.05 eV in the final-state part alone) and 0.04 eV for Ga (2%; 4 molecules; 0.29 eV in the final-state part alone). In tests on a few insulators and semiconductors, a line moved by 0.03 eV on average and 0.16 at most with the holes twice as far apart, at the same coverage (21 holes, in PBEsol); by 0.03 eV on average and 0.10 at most with a thicker slab (9 holes, in PBEsol); by 0.01 eV on average and 0.08 at most with a finer k-mesh (15 holes, in PBEsol); by 0.03 eV on average and 0.13 at most with a cutoff of 600 eV and exact projectors (9 holes, in r²SCAN). Between our thin slabs of one compound, the distance of the substrate's own lines from each other varies by up to about 0.4 eV (0.7 in SrTiO₃). No shift of a surface species from a free molecule was checked against measurements, and such a one also has the error of the face's vacuum level. The lines are for this coverage, and include the field of the species in the other cells. In three PBEsol tests outside metals, a quarter of the coverage moved a line by 0.14 to 0.37 eV, or 14 to 27% of the species' change to the vacuum level. A line also depends on its structure: bonds 0.02 Å shorter moved one molecule's Hf 4f by 0.22 eV.", "substrate": {"about": "Its own lines are of a hole on one atom near the clean slab's middle, which is only 6 Å under its outermost atoms, moved by their initial-state shifts to the mean of that element's atoms there.", "binding_energy_eV": {"Ga 2p3/2": {"r²SCAN": 1122.49, "HSE06": 1122.66, "PBEsol": 1122.23}, "O 1s": {"r²SCAN": 535.74, "HSE06": 535.76, "PBEsol": 535.77}}, "standard_deviation_of_those_atoms'_levels_in_r²SCAN_eV": {"Ga": 0.1, "O": 0.19}, "electronic_permittivity_in_the_slab's_middle_in_r²SCAN": 3.7, "change_of_the_vacuum_level_from_the_clean_face's_in_r²SCAN_eV": 0.02}, "lines": [{"line": "O 1s", "atom": "O1", "which_is": "O in HO2, bonded to O, and to Ga of the surface", "atoms_like_it_with_itself": 1, "bond_lengths_ang": {"O": [1.46], "surface Ga": [1.88]}, "hydrogen_bonds": ["accepted from O, 1.97 Å from the H"], "height_over_the_clean_face's_outermost_heavy_atom_ang": -0.3, "doubt": "Its energy was slow to settle, probably as electrons drifted into a level that the hole pulls down. So every functional's value may include some or all of that transfer, and a measured line may be split, or lie higher. ", "binding_energy_eV": {"r²SCAN": 537.36, "HSE06": 537.45, "PBEsol": 537.39}, "shifts": [{"from": "the substrate's own line", "eV": {"r²SCAN": 1.62, "HSE06": 1.69, "PBEsol": 1.62}, "initial-state_part_in_r²SCAN_eV": 0.99, "final-state_part_in_r²SCAN_eV": 0.63}, {"from": "free H2O2's O bonded to H and O", "eV": {"r²SCAN": -3.52, "HSE06": -3.45, "PBEsol": -3.58}, "initial-state_part_in_r²SCAN_eV": -0.78, "final-state_part_in_r²SCAN_eV": -2.74}], "in_r²SCAN": {"bader_charge_without_and_with_the_hole_e": [-0.64, -0.32], "species'_gain_of_bader_electrons_with_the_hole": 0.36, "correction_for_the_hole's_images_already_included_eV": 2.46}}, {"line": "O 1s", "atom": "O2", "which_is": "O in HO2, bonded to H and O", "atoms_like_it_with_itself": 1, "bond_lengths_ang": {"H": [0.97], "O": [1.46]}, "height_over_the_clean_face's_outermost_heavy_atom_ang": 0.2, "doubt": "Its energy was slow to settle, probably as electrons drifted into a level that the hole pulls down. So every functional's value may include some or all of that transfer, and a measured line may be split, or lie higher. ", "binding_energy_eV": {"r²SCAN": 538.75, "HSE06": 538.81, "PBEsol": 538.73}, "shifts": [{"from": "the substrate's own line", "eV": {"r²SCAN": 3.01, "HSE06": 3.06, "PBEsol": 2.96}, "initial-state_part_in_r²SCAN_eV": 1.83, "final-state_part_in_r²SCAN_eV": 1.18}, {"from": "free H2O2's O bonded to H and O", "eV": {"r²SCAN": -2.13, "HSE06": -2.08, "PBEsol": -2.24}, "initial-state_part_in_r²SCAN_eV": 0.06, "final-state_part_in_r²SCAN_eV": -2.19}], "in_r²SCAN": {"bader_charge_without_and_with_the_hole_e": [-0.67, -0.43], "species'_gain_of_bader_electrons_with_the_hole": 0.28, "correction_for_the_hole's_images_already_included_eV": 2.51}}, {"line": "Ga 2p3/2", "atom": "Ga3", "which_is": "surface Ga bonded to 4 O, and to O of the species", "atoms_like_it_with_itself": 1, "bond_lengths_ang": {"O": [1.88, 1.89, 1.95, 2.01], "species O": [1.88]}, "height_over_the_clean_face's_outermost_heavy_atom_ang": -1.9, "binding_energy_eV": {"r²SCAN": 1122.53, "HSE06": 1122.72, "PBEsol": 1122.27}, "shifts": [{"from": "the substrate's own line", "eV": {"r²SCAN": 0.04, "HSE06": 0.06, "PBEsol": 0.04}, "initial-state_part_in_r²SCAN_eV": -0.05, "final-state_part_in_r²SCAN_eV": 0.09}], "in_r²SCAN": {"bader_charge_without_and_with_the_hole_e": [1.94, 2.32], "correction_for_the_hole's_images_already_included_eV": 2.3}}], "agreement_of_the_functionals": {"shifts_whose_sign_they_agree_on": 4, "shifts_whose_sign_they_disagree_on": 0, "other_shifts_within_0.1_eV_of_zero_in_one_or_more": 1, "their_mean_span": "0.09 eV, or 5% of the shifts' mean size"}, "clean_face's_top_atoms'_binding_energies_in_r²SCAN_eV": ["O bonded to H and Ga, 0.2 Å deep: 536.30", "O bonded to H and Ga, 0.6 Å deep: 536.90", "Ga bonded to 4 O, 1.6 Å deep: 1122.52", "O bonded to H and 2 Ga, 1.7 Å deep: 536.92", "Ga bonded to 5 O, 1.9 Å deep: 1122.60", "Ga bonded to 6 O, 3.2 Å deep: 1122.49", "O bonded to 3 Ga, 1.9 Å deep: 535.66", "O bonded to 4 Ga, 3.3 Å deep: 535.92", "Ga bonded to 4 O, 3.4 Å deep: 1122.70"], "structure": {"about": "In Å, with z along the outward normal. The atoms with lines are numbered, and the rest of the species and the slab's nearest atoms follow.", "cell_ang": [[11.595, 0.0, 0.0], [-2.913, 11.854, 0.0], [0.0, 0.0, 23.0]], "atoms": ["O1 0.00 0.00 0.00", "O2 -0.41 1.28 0.57", "Ga3 0.95 0.22 -1.61", "H 0.23 1.37 1.29", "O -0.20 0.23 -3.09", "O 1.26 2.09 -1.54", "O 1.24 -1.70 -1.46", "H -1.33 -1.26 -0.72", "O 2.45 0.31 -2.95", "H 0.73 -2.19 -0.75", "H -2.38 2.35 -0.68", "Ga -0.23 3.11 -1.28", "O -1.86 2.19 -1.48", "O -1.78 -1.70 -1.48", "H -1.11 4.11 0.61", "Ga 1.07 0.18 -4.56", "O -0.26 4.23 0.16", "Ga 2.64 2.34 -2.90", "Ga -1.80 -0.63 -3.00", "H 1.77 4.15 0.57", "Ga 1.26 -2.75 -2.99", "O -0.35 -3.32 -0.09", "Ga 4.00 -0.68 -2.99", "O 1.29 2.16 -4.48", "O 1.24 -1.74 -4.52", "H 3.40 2.66 -0.66"]}, "run_times": ["the ground state of a slab in VASP, in PBEsol and then r²SCAN and then HSE06, with its answer to a field (169 atoms): 3,556 s on 16 vCPUs (AMD EPYC).", "a core hole of a slab in VASP, in PBEsol and then r²SCAN and then HSE06, 3 runs (169 atoms): 2,348 to 3,622 s each on 16 vCPUs (AMD EPYC, Intel Xeon)."]}